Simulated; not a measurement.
{"series": "Films of Au3Cd (space group Pm-3m) with diffuse faces", "what_changes": "the face and the current's direction", "about": "These values are gathered from the members' own records, and the series may have further members that aren't given here. A pair of members is compared in the methods that have both. The methods disagree on it if two put it in opposite orders, each by more than any stated margin, and it's otherwise too close to tell if one is within that margin. Signs are counted likewise. A percentage is null where the mean size is within the margin. Agreement between methods doesn't show that they're right.", "quantities": [{"quantity": "the resistivity at 10 nm and 295 K, in µΩ cm", "methods_and_checks": ["Plane-wave PAW DFT, on perfect crystals, each at its functional's own 0 K lattice. Each film or square line is a flawless single crystal at 295 K, with the bulk's bands, and with walls that are assumed to scatter every electron diffusely. Grain boundaries, liners, surface states and confinement are left out, so the narrowest widths only show that model's limit. It's solved in the relaxation-time approximation, in which each state takes the transport time of the nearest patch of the Fermi surface in the bulk's full Boltzmann solution for scattering by phonons. A mean is over 192 evenly spread orientations, as for long grains in series. This model passed its lab check on elemental metals' films. With diffuse faces the main method differed from 16 measured rises in resistivity of thin single-crystal films, of 6 elemental metals and nearly all from one laboratory, by 39% on average (12 too low), where our limit for passing is 50%, and gave about half of the one magnet's. It differed from 12 less certain values by a factor of 1.5 on average. An earlier study of this model missed a stricter limit on more films. Lines are unchecked. No compound has a firm check. The indices count a conventional cell whose a, b and c are 4.16, 4.16 and 4.16 Å."], "members": [{"member": "(001), with the current along [100]", "r²SCAN": 10.2, "PBEsol": 9.5, "RPBE": 11.4, "r²SCAN with spin–orbit coupling": 11.6}, {"member": "(001), with the current at right angles to [100]", "r²SCAN": 10.2, "PBEsol": 9.5, "RPBE": 11.4, "r²SCAN with spin–orbit coupling": 11.6}, {"member": "(110), with the current along [001]", "r²SCAN": 10.9, "PBEsol": 10.5, "RPBE": 12.0, "r²SCAN with spin–orbit coupling": 12.4}, {"member": "(110), with the current at right angles to [001]", "r²SCAN": 11.3, "PBEsol": 10.7, "RPBE": 12.5, "r²SCAN with spin–orbit coupling": 12.8}, {"member": "(111), with the current along [10-1]", "r²SCAN": 10.3, "PBEsol": 9.66, "RPBE": 11.5, "r²SCAN with spin–orbit coupling": 11.8}, {"member": "(111), with the current at right angles to [10-1]", "r²SCAN": 10.3, "PBEsol": 9.66, "RPBE": 11.5, "r²SCAN with spin–orbit coupling": 11.8}], "agreement": {"margin": 0.1, "all methods": {"on_each_member's_sign": {"agree": 6, "disagree": 0}, "on_each_pair's_order": {"agree": 9, "disagree": 0, "too_close_to_tell": 6}}, "PBEsol against r²SCAN": {"on_each_member's_sign": {"agree": 6, "disagree": 0}, "on_each_pair's_order": {"agree": 9, "disagree": 0, "too_close_to_tell": 6}, "mean_difference": -0.613, "mean_absolute_difference_as_percent_of_the_mean_size": 5.8, "mean_absolute_difference_in_changes_between_members_as_percent_of_their_mean_size": 23.7}, "RPBE against r²SCAN": {"on_each_member's_sign": {"agree": 6, "disagree": 0}, "on_each_pair's_order": {"agree": 9, "disagree": 0, "too_close_to_tell": 6}, "mean_difference": 1.18, "mean_absolute_difference_as_percent_of_the_mean_size": 11.2, "mean_absolute_difference_in_changes_between_members_as_percent_of_their_mean_size": 6.6}, "r²SCAN with spin–orbit coupling against r²SCAN": {"on_each_member's_sign": {"agree": 6, "disagree": 0}, "on_each_pair's_order": {"agree": 9, "disagree": 0, "too_close_to_tell": 6}, "mean_difference": 1.47, "mean_absolute_difference_as_percent_of_the_mean_size": 13.9, "mean_absolute_difference_in_changes_between_members_as_percent_of_their_mean_size": 10.5}}}]}